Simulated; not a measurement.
{"formula": "FeNbMoO6", "space_group": "P4_2nm", "property": "orbital make-up of the electronic states", "method": {"name": "r²SCAN+U (U = 2.5 eV on Fe and 2.7 eV on Mo), with Löwdin's projections of the states", "program": "our DFT code", "known_error": "In our tests on eleven compounds of Cr to Ni, VASP's U, which acts on other orbitals than our DFT code's, gave the d states 1 to 9 points more of the valence edge, in one made the lowest empty state another band's, and moved the d states' centre up by up to 0.4 eV and the anion's p down by up to 0.6 in the five where those were compared, while another choice of orbitals often changes a share by 10 to 60% of itself."}, "notes": ["Our DFT code projects the states on free atoms' orbitals, made orthogonal by Löwdin's method, and our own script averages over energy, so counts and shares are approximate.", "A shell's centre is the mean energy of the middle 80% of its filled states, over all its element's atoms, and its marks are the means around their 10% and 90% points. Its count includes its share of the bonds, so a formally empty shell has one too.", "What a shell has below the lowest energy that is counted, as in the 2s bands of N, O and F, is left out, so its count can be short.", "Energies are from the valence-band top, and states are counted down to −12 eV. A shell may have gaps between its marks, so its centre is a mean and needn't be a level. Weight in a distant band can pull a mark far out, and the centre too.", "The U lowers the filled states of the shell that it acts on and raises the empty ones, so these figures depend on its size.", "The shares of the highest filled and the lowest empty state are means over any states that are degenerate with them. Those within 0.3 eV can differ, since a flatter band nearby can outweigh that state.", "The rest of the states lies in shells that aren't named, such as most elements' outer s, or in no orbital, as between the atoms. Most metals' empty p shells aren't projected on, so their neighbours' counts and shares take in part of that weight.", "The remaining notes are on the crystal's structure and ground state.", "The gap in r²SCAN+U may be too narrow, but a U on Mo or W can also open a gap in a crystal that is really a metal.", "r²SCAN+U can choose the wrong magnetic order, or give one to a crystal that really has none."], "caution": "The crystal's structure or ground state is in some doubt; see the notes after the results.", "structure": {"cell": {"a": 4.683, "c": 9.362}, "sites": [["Fe", "2a", 0, 0, 0], ["Nb", "2a", 0, 0, 0.3382], ["Mo", "2a", 0, 0, 0.6652], ["O", "4c", 0.1934, 0.1934, 0.497], ["O", "4c", 0.2077, 0.2077, 0.8201], ["O", "4c", 0.2151, 0.2151, 0.1766]], "relaxed_in": "r²SCAN+U (U = 2.5 eV on Fe and 2.7 eV on Mo)", "starting_structure": "a calculated one from the Alexandria database"}, "values": {"filled_shells": {"Fe 3d": {"electrons_per_atom": 6.1, "centre_eV": -3.34, "lower_mark_eV": -6.1, "upper_mark_eV": -0.3}, "Nb 4d": {"electrons_per_atom": 2.5, "centre_eV": -5.34, "lower_mark_eV": -7.0, "upper_mark_eV": -2.8}, "Mo 4d": {"electrons_per_atom": 3.5, "centre_eV": -4.96, "lower_mark_eV": -7.2, "upper_mark_eV": -1.0}, "O 2p": {"electrons_per_atom": 4.9, "centre_eV": -4.13, "lower_mark_eV": -6.6, "upper_mark_eV": -2.0}}, "shares_within_0.3_eV_of_the_valence_band_top_percent": {"Fe 3d": 89, "O 2p": 7, "Nb 4d": 2, "Mo 4d": 1, "the rest": 1}, "shares_within_0.3_eV_of_the_conduction_band_bottom_percent": {"Mo 4d": 52, "O 2p": 22, "Nb 4d": 21, "Fe 3d": 2, "the rest": 3}, "shares_of_the_highest_filled_state_percent": {"Fe 3d": 88, "O 2p": 9, "Nb 4d": 1, "Mo 4d": 1, "the rest": 1}, "shares_of_the_lowest_empty_state_percent": {"Mo 4d": 54, "Nb 4d": 22, "O 2p": 19, "Fe 3d": 2, "the rest": 3}}, "ground_state": {"method": "r²SCAN+U", "program": "our DFT code", "energy_above_hull_meV_per_atom": 56, "magnetic_order": "antiferromagnetic"}, "notes_on_the_results": {"notes": ["The remaining notes are on the crystal's structure and ground state.", "The electrons with a U may settle in several states, and this is the lowest that a search found in this cell."]}, "run_times": {"this_property": ["Our DFT code, r²SCAN+U single point with density of states (36 atoms, 5×5×5 k-mesh, 9×9×9 k-mesh for the density of states, spin-polarised): 2.5 min on 16 vCPUs (AMD EPYC)."]}}